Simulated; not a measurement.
{"material": "amorphous As₁₅Ge₁₃Se₇₂", "nominal_atomic_percent": {"As": 15.0, "Ge": 13.0, "Se": 72.0}, "how_its_cells_were_made": "A learned potential (a NEP) cooled 6 melts of about 100 atoms (starting temperature 1200 K) at 0.7 K/ps, under 0.3 GPa, and another, PET-MAD, annealed them. VASP, in r²SCAN+rVV10 without spin, then relaxed each glass's atoms and volume at 0 K. The melts were cooled under a load, which was chosen to bring six trial glasses near their measured densities. So fast a quench leaves more disorder than a real glass has, and the composition may really crystallise or unmix.", "cells": 6, "density": {"method": "The volume that VASP's r²SCAN+rVV10 gave after the learned potential's quench.", "known_error": "It was about 4% under the measured density in 32 chalcogenide glasses and films.", "g_per_cm3": 4.24}, "thermal_conductivity": {"method": "Calculated by the harmonic theory of Allen and Feldman, in r²SCAN+rVV10 without spin, by our plane-wave PAW DFT code. That relaxed each cell's atoms again at its volume, to 0.003 eV/Å, and found its force constants by perturbation theory, at 300 eV and Γ. They were interpolated to 4×4×4 wavevectors, with the long-ranged forces of the Born charges. A mode's diffusivity sums its couplings to the others by the heat flux, and we gave that sum's delta function a Gaussian's standard deviation of 0.37 to 0.4 meV, which is four spacings of the lower half of the modes. The modes have Bose–Einstein statistics, and the structure is frozen at every temperature. Anharmonicity, the long free paths of sound waves, any electrons' heat and a film's interfaces are left out.", "known_error": "It usually reads low, and it failed its check on changes. For about 35 chalcogenide glasses and films at room temperature, it gave a median of about 0.75 of the measured value, and 0.6 to 1.15 for eight in ten. Most bulk selenides read about 0.7, as did Ge₂Sb₂Te₅, the best-measured film, while one laboratory's films and two Te-rich glasses mostly read high. It followed the changes among bulk Ge–Ga–Se glasses, but among like tellurides it did worse than assuming none. Other temperatures are unchecked, and many such glasses soften or crystallise below 600 K.", "numerical_tests": "In tests on about ten chalcogenide cells, another k-point moved the value at 300 K by up to 4%, and the recommended 500 eV by about 1% at most. Leaving out the Born charges' forces lowered it by 2 to 6%. VASP's force constants, with our own sum, gave 7% more in one cell. Twice the atoms moved GeSe₂'s by −1 ± 3%.", "cautions": ["Some of these results are doubtful; see the notes after them."], "at_300_k_w_per_m_k": 0.135, "its_standard_error_over_the_cells": 0.003, "by_cell_at_300_k_w_per_m_k": {"1": 0.138, "2": 0.144, "3": 0.124, "4": 0.127, "5": 0.138, "6": 0.14}, "thermal_diffusivity_at_300_k_mm2_per_s": 0.105, "by_temperature_w_per_m_k": {"100 K": 0.122, "150 K": 0.129, "200 K": 0.132, "250 K": 0.134, "300 K": 0.135, "400 K": 0.136, "500 K": 0.137, "600 K": 0.137}, "notes_on_the_results": {"cautions": ["In cells 3 and 5, some interpolated modes away from Γ are imaginary, and are left out."]}}, "minimum_thermal_conductivity": {"method": "Cahill and Pohl's formula, for comparison, with the speeds of sound from Voigt's averages of VASP's r²SCAN+rVV10 elastic constants. For those a learned potential proposed how the ions follow a strain.", "known_error": "It reads high. For about 35 chalcogenides, the value at 300 K was a median 1.3 times the measured one, and 1.1 to 2.1 for eight in ten. Such cells' Young's moduli average about 14% under the measured ones, so the speeds are probably a little low.", "longitudinal_and_transverse_speeds_km_per_s": [2.08, 1.12], "at_300_k_w_per_m_k": 0.24, "at_high_temperature_w_per_m_k": 0.25}, "thermodynamics": {"method": "Our harmonic sums over the same r²SCAN+rVV10 modes of our DFT code, at constant volume.", "known_error": "They weren't checked against measurements. They leave out anharmonicity, expansion, the glass transition and the configurational entropy.", "heat_capacity_j_per_g_k": {"100 K": 0.221, "150 K": 0.264, "200 K": 0.286, "250 K": 0.298, "300 K": 0.304, "400 K": 0.312, "500 K": 0.315, "600 K": 0.317}, "vibrational_entropy_at_300_k_j_per_k_and_mole_of_atoms": 41.6, "zero_point_energy_mev_per_atom": 27.0}, "vibrations": {"method": "Our sums over the same harmonic r²SCAN+rVV10 modes and Allen–Feldman diffusivities of our DFT code, with the cells pooled. A participation ratio is 1 where all atoms share a mode's energy equally.", "known_error": "They weren't checked against measurements. In four cells of various glasses, VASP's wavenumbers agreed within about 5 cm⁻¹ (root mean square). So small a cell describes the lowest band poorly, and overstates a localised mode's participation ratio.", "columns": ["per cent of the modes", "their mean diffusivity in mm²/s", "per cent of the conductivity at 300 K", "their mean participation ratio at Γ", "per cent of the infrared intensity at Γ, by the Born charges of every cell"], "by_wavenumber_per_cm": {"0 to 20": [3.5, 0.389, 13.7, 0.42, 0.2], "20 to 40": [9.4, 0.255, 24.2, 0.48, 0.8], "40 to 60": [10.3, 0.19, 19.6, 0.46, 1.0], "60 to 80": [10.4, 0.143, 14.8, 0.43, 2.0], "80 to 100": [9.8, 0.108, 10.4, 0.41, 2.5], "100 to 120": [8.7, 0.076, 6.5, 0.36, 2.4], "120 to 140": [5.9, 0.041, 2.4, 0.26, 2.2], "140 to 160": [1.9, 0.009, 0.2, 0.12, 0.8], "160 to 180": [0.2, 0.004, 0.0, 0.06, 0.3], "180 to 200": [3.5, 0.01, 0.3, 0.09, 5.4], "200 to 220": [4.5, 0.017, 0.7, 0.1, 15.4], "220 to 240": [6.8, 0.027, 1.7, 0.14, 18.8], "240 to 260": [8.0, 0.029, 2.1, 0.17, 18.8], "260 to 280": [9.0, 0.029, 2.3, 0.18, 14.0], "280 to 300": [5.6, 0.018, 0.9, 0.11, 10.6], "300 to 320": [2.6, 0.014, 0.3, 0.08, 5.0], "320 to 340": [0.1, 0.001, 0.0, 0.05, 0.0]}}, "dielectric_response": {"method": "Perturbation theory in r²SCAN+rVV10 by our DFT code, on one shifted k-point, with the ions' part from the harmonic modes at Γ. One soft mode can dominate that part in a cell, so these are medians over every cell.", "known_error": "These weren't checked against measurements, and defect levels in a quenched cell's gap can inflate them. In 99 chalcogenide cells the electronic constant was a median 6% above that of a method in VASP, and the static one 9%.", "electronic_dielectric_constant": 6.9, "static_dielectric_constant": 9.44, "mean_born_charges_e": {"As": 1.71, "Ge": 2.42, "Se": -0.79}}, "run_times": ["r²SCAN+rVV10 relaxation, perturbation theory with a field and Allen–Feldman sums in our DFT code, 6 runs (97 to 103 atoms): 1,008 to 3,074 s each on 16 vCPUs (AMD EPYC)."]}